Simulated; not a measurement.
{"conductor": "WC (WC type)", "boundary": "(40-41) twin boundary", "disorientation_deg": 25, "series": ["The resistance of grain boundaries in WC (WC type): twins by 180° on planes through [1-210]", "The resistance of grain boundaries in WC (WC type): twins by 180° about the boundary's normal", "The resistance of the (40-41) twin boundary in WC type conductors"], "method": "Landauer transmission at zero bias between two semi-infinite perfect crystals, from plane-wave PAW DFT in our DFT code, in r²SCAN, PBEsol, LAK (the meta-GGA of Lebeda, Aschebrock and Kümmel) and PBEsol+SOC (with spin–orbit coupling), all on one structure. The junction's potential comes from a slab of 224 atoms, with about 25 Å or more of each crystal, k-points that span 57 Å or more, Fermi–Dirac occupations at 300 K and no search for lower electronic states. Each crystal's potential comes from a bulk run of its own. The plane waves fade out smoothly around 390 eV in r²SCAN, 390 eV in PBEsol, 570 eV in LAK and 390 eV in PBEsol+SOC. The conductance per area, G, is averaged over the electrons' energies at 300 K, with the atoms at rest, and is summed over 1,196 inequivalent k-points in r²SCAN, which the program refined. With G₁ and G₂ the perfect crystals' ballistic conductances, the specific resistance is 1/G − (1/G₁ + 1/G₂)/2, a formula that takes the arriving electrons' directions to be randomised. 1 fΩ m² is 10⁻¹⁵ Ω m². In r²SCAN, PBEsol, LAK and PBEsol+SOC we left out the program's second self-consistent run, at 300 K and on refined k-points.", "structure_found_by": "The clean boundary is flat, ordered and at 0 K. 3,142 trials on interatomic potentials, ranked by the learned potential PET-MAD, proposed its forms, at the crystal's own composition. r²SCAN relaxed the best in a periodic bicrystal, whose boundaries are about 12 Å apart, and this is the lowest that ended soundly, or the simplest that ties with it. It was then set between two perfect crystals at r²SCAN's lattice, which were held at the offset of that bicrystal's grains, and r²SCAN relaxed the 19 Å between them again, in a slab with about 7 Å or more of each.", "tests": "On 15 ordered grain boundaries in 11 conductors, 25 Å of each crystal in the slab changed the resistance by at most 0.5%. Relaxing a region about 10 Å thicker around each of those boundaries changed its resistance by at most 2%. As a second code, SIESTA with TBtrans repeated 200 of our smaller ordered boundaries in PBEsol, on the same structures and by the same formula. Of those, 95 had a guest, and 183 were drawn at random. It gave no result on 2 more. Our DFT code's whole resistance differed from SIESTA's by a median 1.3%, and by at most 20%.", "lab_check": "We found no usable measurement of the resistance of a boundary or fault in such a compound. On elemental metals' clean boundaries this method missed its lab check, as in earlier studies, since real polycrystals resisted up to several times as much.", "doubts": ["Some of these results are doubtful; see the notes after them."], "results": {"r²SCAN": {"specific_resistance_fOhm_m2": 11.3, "conductance_per_fOhm_m2": 0.06657, "perfect_crystal's_ballistic_conductance_per_fOhm_m2": 0.271, "percent_of_channels_reflected": 75.4, "program's_estimate_of_the_k_sum's_error_in_the_conductance_percent": 0.9}, "PBEsol": {"specific_resistance_fOhm_m2": 8.31, "conductance_per_fOhm_m2": 0.08609, "perfect_crystal's_ballistic_conductance_per_fOhm_m2": 0.302, "percent_of_channels_reflected": 71.5, "program's_estimate_of_the_k_sum's_error_in_the_conductance_percent": 0.7}, "LAK": {"specific_resistance_fOhm_m2": 15.3, "conductance_per_fOhm_m2": 0.04952, "perfect_crystal's_ballistic_conductance_per_fOhm_m2": 0.204, "percent_of_channels_reflected": 75.7, "program's_estimate_of_the_k_sum's_error_in_the_conductance_percent": 0.9}, "PBEsol+SOC": {"specific_resistance_fOhm_m2": 9.17, "conductance_per_fOhm_m2": 0.07801, "perfect_crystal's_ballistic_conductance_per_fOhm_m2": 0.274, "percent_of_channels_reflected": 71.5, "program's_estimate_of_the_k_sum's_error_in_the_conductance_percent": 0.8}}, "range_across_methods_as_percent_of_their_mean": 63.4, "resistivity_that_one_such_boundary_across_a_line_every_10_nm_would_add_uOhm_cm": {"r²SCAN": 113, "PBEsol": 83.1, "LAK": 153, "PBEsol+SOC": 91.7}, "copper_calculated_likewise": {"boundary": "Σ5 (210)[001] symmetric tilt boundary", "specific_resistance_fOhm_m2": {"r²SCAN": 0.142, "PBEsol": 0.14, "LAK": 0.146}, "this_boundary's_over_that": {"r²SCAN": 80, "PBEsol": 59, "LAK": 100}}, "the_boundary": {"about": "In r²SCAN, for the clean boundary in the periodic bicrystal. A bond joins unlike atoms within 2.75 Å. An atom is disturbed if its neighbours lie, as a root mean square, over a tenth of the shortest bond from their places in either grain.", "lattice_constants_A": [2.913, 2.913, 2.836], "energy_J_m2": 3.264, "excess_volume_A3_per_A2": 0.15, "repeat's_area_A2": 33.8, "the_boundary's_plane_is": "no mirror or glide plane", "disturbed_atoms_per_nm2": 44.3, "net_bonds_missing_per_nm2": 14.8, "shortest_distances_A": {"bicrystal": {"C–C": 1.43, "C–W": 2.03, "W–W": 2.54}, "bulk": {"C–C": 2.84, "C–W": 2.2, "W–W": 2.84}}}, "its_electrons": {"method": "r²SCAN", "percent_reflected_at_0.15_eV_below_the_Fermi_level_at_it_and_0.15_eV_above": [81, 76, 65], "least_and_most_Bader_charge_e": {"between_the_crystals": {"C": [-1.52, -0.9], "W": [1.13, 1.62]}, "in_the_lower_crystal": {"W": 1.49, "C": -1.49}}}, "structure": {"repeat_in_the_plane_A": [[2.9127, 0.0, 0.0], [-1.4563, 11.6199, 0.0]], "lower_crystal": {"fills_the_heights_below_A": 3.171, "vectors_A": [[-2.9127, 0.0, 0.0], [-1.4563, -11.6199, 0.0], [0.0, -2.7681, 0.6156]], "atoms_A": [["W", 1.456, 4.701, 5.993], ["C", 0.0, 3.499, 7.121]]}, "atoms_between_A": [["C", 1.456, 8.492, 3.429], ["W", 0.0, 4.151, 3.522], ["C", 1.456, 5.721, 4.037], ["W", 0.0, 1.383, 4.145], ["C", 1.456, 2.945, 4.654], ["W", 1.456, 10.238, 4.77], ["C", 1.456, 0.176, 5.284], ["W", 1.456, 7.475, 5.374], ["C", 0.0, 9.038, 5.905], ["W", 1.456, 4.699, 5.97], ["C", 0.0, 6.276, 6.483], ["W", 1.456, 1.927, 6.602], ["C", 0.0, 3.484, 7.1], ["W", 0.0, 10.783, 7.246], ["C", 0.0, 0.717, 7.739], ["W", 0.0, 8.033, 7.853], ["W", 0.0, 5.237, 8.386], ["C", 1.456, 9.562, 8.424], ["C", 1.456, 6.843, 8.912], ["W", 0.0, 2.489, 9.057], ["C", 1.456, 4.005, 9.572], ["W", 1.456, 11.337, 9.691], ["C", 1.456, 1.307, 10.149], ["W", 1.456, 8.488, 10.406], ["W", 1.456, 5.746, 10.711], ["C", 0.0, 10.071, 10.897], ["C", 0.0, 7.137, 11.445], ["W", 1.456, 3.068, 11.602], ["W", 1.456, 0.349, 12.065], ["C", 0.0, 9.848, 12.312], ["C", 0.0, 1.767, 12.709], ["W", 0.0, 5.346, 12.962], ["C", 1.456, 3.868, 13.475], ["W", 0.0, 8.076, 13.484], ["C", 1.456, 6.551, 14.055], ["W", 0.0, 10.72, 14.279], ["W", 1.456, 1.913, 14.599], ["C", 1.456, 9.185, 14.694], ["C", 0.0, 0.373, 15.262], ["W", 1.456, 4.709, 15.362], ["C", 0.0, 3.106, 15.82], ["W", 1.456, 7.473, 16.0], ["C", 0.0, 5.902, 16.499], ["W", 1.456, 10.231, 16.666], ["C", 0.0, 8.662, 17.146], ["W", 0.0, 1.394, 17.187], ["C", 0.0, 11.453, 17.745], ["W", 0.0, 4.147, 17.818], ["C", 1.456, 2.58, 18.325], ["W", 0.0, 6.915, 18.46], ["C", 1.456, 5.342, 18.96], ["W", 0.0, 9.688, 19.087], ["C", 1.456, 8.113, 19.591], ["W", 1.456, 0.841, 19.68], ["C", 1.456, 10.894, 20.203], ["W", 1.456, 3.602, 20.293], ["C", 0.0, 2.038, 20.809], ["W", 1.456, 6.368, 20.919], ["C", 0.0, 4.8, 21.427], ["W", 1.456, 9.139, 21.537]], "upper_crystal": {"fills_the_heights_above_A": 21.787, "vectors_A": [[2.9127, 0.0, 0.0], [1.4563, 11.6199, 0.0], [0.0, 2.7681, 0.6156]], "atoms_A": [["W", 0.0, 6.919, 18.453], ["C", 1.456, 8.121, 19.581]]}}, "notes_on_the_results": {"doubts": ["Few or none of the search's random starts led straight to this form, so a lower one may well exist."]}, "run_times": ["r²SCAN relaxation between two leads, in our DFT code (104 atoms): 107 s on 32 vCPUs (AMD EPYC 9755).", "r²SCAN transmission in our DFT code (224 atoms): 9,262 s on 32 vCPUs (Intel Xeon).", "PBEsol transmission in our DFT code (224 atoms): 3,527 s on 32 vCPUs (AMD EPYC 9755).", "LAK transmission in our DFT code, in which at least one calculation stopped for want of memory (224 atoms): 841 s on 32 vCPUs (AMD EPYC 9755).", "LAK transmission in our DFT code (224 atoms): 282 s on one H100.", "PBEsol+SOC transmission in our DFT code (224 atoms): 1,288 s on one H100."]}